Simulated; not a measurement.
{"formula": "CsSr2PaS5", "space_group": "Immm", "property": "relaxed structure and formation energy", "method": {"name": "r²SCAN+rVV10", "program": "dft", "known_error": "On compounds of Pa to Cm in our tests, with or without rVV10, it missed over 50 measured formation enthalpies by 0.07 to 0.08 eV per atom and 147 volumes by 2.2% on average. Its competing phases and elements may have used any of our builds. Put on one zero, their energies agreed within 0.13 meV per atom in nine of ten, but about one magnetic run in fifty ended in another state."}, "notes": ["A learned potential took the relaxation's first steps, and DFT finished it. No distortion of lower symmetry was looked for, except any that an order of spins or orbitals brings, so the crystal may be unstable against one.", "The values with spin–orbit coupling rest on a further run, with no atom moved. All the others leave it out. With Pa to Cm we haven't tested the coupling's effect on the formation energy against measurement, and it can differ much between functionals and between programs.", "The hull is built from a list of measured and predicted phases of these elements, in the same method. Most of those were relaxed by a learned potential and then loosely by DFT, which in a few left the potential's cell as it was.", "In our tests the cohesive energies of Th to Cm missed by up to 1 eV per atom.", "A label such as S1 counts that element's sites, in the structure's order.", "Our list of phases has no other structure of this formula, so none was compared.", "Few compounds of Pa have been made, so a missing competing phase is likelier than usual.", "Protactinium has no stable isotope, so this crystal is radioactive.", "The gap in r²SCAN+rVV10 is typically 20 to 30% too narrow, by our tests.", "With spin–orbit coupling a gap in r²SCAN+rVV10 is usually too narrow, so it needn't be nearer the real one than the gap without."], "structure": {"cell": {"a": 5.165, "b": 7.537, "c": 14.11}, "sites": [["Cs", "2a", 0, 0, 0], ["Sr", "4j", 0.5, 0, 0.2877], ["Pa", "2c", 0.5, 0.5, 0], ["S", "2d", 0.5, 0, 0.5], ["S", "8l", 0, 0.2313, 0.361]], "relaxed_in": "r²SCAN+rVV10", "before_relaxation": {"source": "a calculated one from the Alexandria database", "space_group": "Immm", "cell": {"a": 5.214, "b": 7.646, "c": 14.152}, "sites": [["Cs", "2a", 0, 0, 0], ["Sr", "4j", 0.5, 0, 0.287], ["Pa", "2c", 0.5, 0.5, 0], ["S", "2d", 0.5, 0, 0.5], ["S", "8l", 0, 0.2288, 0.3609]]}}, "values": {"formation_energy_eV_per_atom": -2.073, "energy_above_hull_meV_per_atom": 59, "cohesive_energy_eV_per_atom": 5.06, "band_gap_eV": 1.75, "gap_is_direct": true, "least_direct_gap_eV": 1.75, "density_g_per_cm3": 4.23, "volume_Å3_per_atom": 30.51, "magnetic_order": "none", "formation_energy_with_spin_orbit_eV_per_atom": -2.081, "band_gap_with_spin_orbit_eV": 1.58, "least_direct_gap_with_spin_orbit_eV": 1.58, "dimensions_of_bonding": 3, "is_polar": false, "nearest_neighbours_Å": {"Pa–S": 2.58, "Sr–S": 2.92, "Cs–S": 3.77}, "neighbours": {"Cs": "10 S (2 at 3.77 and 8 at 3.82 Å)", "Sr": "7 S (2 at 2.92, 1 at 3.00 and 4 at 3.28 Å)", "Pa": "6 S (2 at 2.58 and 4 at 2.62 Å) [PaS₆ octahedron, angles 83 to 97°]", "S1": "2 Pa at 2.58 Å (180° apart), 2 Sr at 3.00 Å and 2 Cs at 3.77 Å", "S2": "1 Pa at 2.62 Å, 3 Sr (1 at 2.92 and 2 at 3.28 Å) and 2 Cs at 3.82 Å"}, "shortest_distances_of_other_pairs_Å": {"Sr–Pa": 3.96}, "lowest_mixture_of_other_formulas": [{"formula": "CsPaS3", "space_group": "Pm-3m", "share_of_atoms": 0.556, "formation_energy_eV_per_atom": -1.846, "structure_is_from": "Alexandria"}, {"formula": "SrS", "space_group": "Fm-3m", "share_of_atoms": 0.444, "formation_energy_eV_per_atom": -2.489, "structure_is_from": "the Materials Project"}], "energy_above_that_mixture_meV_per_atom": 59}, "notes_on_the_results": {"notes": ["Through its 7 S, Sr shares faces with 2 Pa, edges with 6 Sr, and corners with 1 Sr and 2 Pa. Through its 6 S, Pa shares faces with 4 Sr, and corners with 4 Sr and 2 Pa (Pa–S–Pa 180°). That count leaves out Cs.", "The formation energy is relative to bcc Cs, fcc Sr (ferromagnetic in r²SCAN+rVV10, unlike the real metal; the moments lower that metal by about 8 meV per Sr atom), tetragonal Pa and orthorhombic S₈.", "No moments survive from a start with parallel spins.", "The band gap is direct, at the zone-boundary point k = (0.5, 0, 0.5). The valence bands are as high at a point near k = (0.17, 0, 1), to within 0.01 eV. The conduction bands are as low at a point near k = (0.42, 0, 0.05), to within 0.01 eV. Here k is in the reciprocal axes of the conventional cell."]}, "run_times": {"relaxation_and_ground_state": ["The learned potential PET-MAD, first guess at the structure, which DFT may not use (9 atoms): 16 s on 4 vCPUs (AMD EPYC).", "r²SCAN+rVV10 single point, 3 runs (9 atoms): from 13 s (24 k-points) to 21 s (135 k-points) on 4 vCPUs (Intel Xeon), summing to 54 s.", "r²SCAN+rVV10 relaxation (9 atoms, 45 k-points, 5 steps): 19 s on 4 vCPUs (Intel Xeon).", "r²SCAN+rVV10 single point with band energies, 2 runs (9 atoms, 45 k-points): 10 s (bands at 19 k-points) and 15 s (bands at 44 k-points) on 4 vCPUs (Intel Xeon).", "r²SCAN+rVV10+SOC single point with band energies, 2 runs (9 atoms, 24 k-points): 12 s (bands at 9 k-points) and 15 s (with a search for the band edges over many further k-points) on 16 vCPUs (Intel Xeon).", "Together these used 15 vCPU-minutes."]}}